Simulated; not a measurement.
{"material": "amorphous SiO₂/largely crystalline HfO₂ with an oxide layer of 75% Eu and 25% Rb", "family": "dipole layers between amorphous silica and largely crystalline hafnia", "design": {"dopant": "Rb", "codopant": "Eu", "share": 75}, "added_cations_1e14_per_cm2": {"Eu": 5.44, "Rb": 1.81}, "method": "Learned potentials made this structure. NEP89 quenched the two films, and PET-MAD relaxed them, and then, with every mass set to 25 u, melted the middle of the stack at 5000 K, held it at 3200 K for 4.5 ps, cooled it to 1400 K in 9 ps and then to 100 K, and relaxed it. r²SCAN in VASP at 420 eV (PAW, Γ point, dipole correction) then relaxed it for up to 12 steps, towards 0.12 eV/Å. Atoms tagged 0 stayed where the potentials put them, and those tagged 2 moved as one body. A threshold shift is the vacuum step of a blank, which is the same stack with a layer of HfO₂, less this stack's. The learned potential is poor for open 4f shells, so it melted Y in place of Eu, and only the DFT relaxation tells the two apart. There Eu is trivalent, with its 4f electrons held in the core, so their levels are left out of the gap. Our DFT code has no PAW file of Eu, Gd or Yb with 4f in the core, so VASP calculated these cells. The undoped ones are our DFT code's.", "check_against_measurements": "This method missed its check: for six elements, differences between mean shifts were 0.32 V off, where 0.25 was allowed and predicting no change gives 0.44. That supports a large change's direction, and not its size. The other quantities are unchecked. No measured shift was compared for Eu. No measured shift was compared for Rb.", "limits": "There is no silicon channel, gate metal or fixed charge, and the layer was put at the interface by hand. The potentials have no explicit long-range electrostatics. PET-MAD's energies favour large dipoles more than r²SCAN's do, so it probably exaggerates differences between layers. The slab's free faces can set its gap. The melt's height is fixed by an assumed volume for each oxide, which the added thickness mostly repeats.", "note": "This is one small glass. Its step scatters from glass to glass by 0.6 to 1.2 V, depending on the layer, so only the mean of many is a prediction. A state's shares are of its weight inside VASP's PAW spheres, and another division would give other shares.", "zero_of_the_shifts": "The blank only adds HfO₂ to HfO₂, which should shift nothing, yet its vacuum step lies 0.26 ± 0.05 V from that of the stack with no layer, for an unknown cause. So the zero of these shifts is unsure by about that much, and those from the blank were mostly more negative than the measured ones.", "threshold_shift_of_all_cells_V": {"mean": -0.809, "standard_error": 0.083, "cells": 127, "mean_from_the_stack_with_no_layer": -0.547}, "r2SCAN": {"vacuum_step_hafnia_less_silica_eV": -0.009, "slab_gap_eV": 3.908, "highest_filled_state_shares": {"O": 0.94, "Si": 0.0, "Hf": 0.05, "Rb": 0.0, "Eu": 0.01}, "lowest_empty_state_shares": {"O": 0.19, "Si": 0.02, "Hf": 0.71, "Rb": 0.0, "Eu": 0.08}, "threshold_shift_V": -0.967, "largest_force_left_eV_per_angstrom": 0.047, "dopants": {"Eu": {"effective_coordination_number": 6.04, "oxygen_bond_angstrom": 2.332, "share_of_its_oxygens_on_Si": 0.33, "share_of_its_oxygens_on_Hf": 0.79}, "Rb": {"effective_coordination_number": 7.62, "oxygen_bond_angstrom": 3.121, "share_of_its_oxygens_on_Si": 0.89, "share_of_its_oxygens_on_Hf": 0.21}}, "Si_O_Si_bridges": 41, "oxygens_on_one_Si": 14, "O_O_bonds": 0}, "structure_from_the_learned_potentials": {"cell_angstrom": [10.5, 10.5, 29.0], "elements": "O O O O O O Si O Si Si Si O O O O O Si Si Si O O O O O O Si Si Si O O O Si O O O O Si O O O O Si O O O O Si Si O O Si Si O O Si O O O O O Si Si Si Si O O O Si O O O Si O O Hf O O Hf O Hf O O O Hf O Hf O O O O Hf O Hf Hf Hf Hf O O O O O O Hf O O O Hf O Hf O O O O Hf O O Hf Hf O O O Hf O O Hf O Hf O O O Hf Hf O O O Hf Hf O O O O Hf O O Rb Eu O O Eu Eu O Eu Eu O O O O O O O Eu Rb", "tags": "101110011011010001010010011000100001011110010000100011110011111001010101211122122221221112212111211211222111121122221212211221122111221221112221111111111111111111", "positions_angstrom": [[7.945, 2.33, 10.069], [5.072, 6.774, 6.346], [6.332, 4.861, 9.018], [7.439, 4.382, 11.268], [1.153, 7.913, 11.834], [7.881, 7.636, 6.009], [1.552, 8.604, 6.352], [6.606, 8.744, 10.896], [4.809, 5.468, 9.354], [4.148, 9.952, 6.184], [7.868, 9.755, 11.064], [5.026, 7.018, 9.805], [2.979, 3.093, 6.253], [3.715, 2.697, 17.861], [3.766, 5.393, 8.076], [9.77, 1.144, 8.441], [4.413, 2.364, 6.485], [4.298, 1.275, 11.626], [8.202, 1.289, 8.845], [4.029, 4.978, 10.673], [1.189, 4.68, 7.835], [5.832, 3.13, 6.177], [1.22, 10.311, 12.252], [2.469, 7.542, 7.216], [9.342, 5.638, 5.288], [0.901, 6.284, 11.708], [2.081, 1.918, 13.639], [9.357, 4.074, 5.735], [6.7, 7.83, 8.201], [0.802, 9.751, 7.215], [0.971, 6.153, 10.051], [0.252, 5.694, 8.696], [4.373, 0.968, 5.637], [9.897, 6.681, 7.696], [2.63, 5.498, 5.753], [7.756, 6.673, 10.197], [3.447, 0.871, 8.638], [7.381, 2.53, 13.006], [0.693, 9.793, 9.75], [5.542, 2.255, 11.212], [10.263, 5.705, 12.65], [7.42, 2.819, 6.457], [1.883, 1.278, 8.455], [3.946, 7.247, 12.634], [0.444, 3.66, 5.647], [4.423, 2.023, 8.073], [1.805, 4.212, 6.378], [0.62, 0.262, 8.454], [3.736, 0.653, 10.216], [3.784, 10.035, 7.777], [9.432, 7.019, 6.156], [6.34, 7.835, 6.623], [3.061, 2.106, 12.318], [9.384, 4.861, 9.376], [6.513, 7.616, 9.771], [2.169, 5.411, 12.324], [8.34, 2.939, 5.049], [7.462, 1.465, 7.39], [7.567, 1.847, 15.934], [4.747, 0.136, 12.705], [3.809, 5.704, 12.167], [7.814, 5.099, 9.857], [7.43, 0.358, 16.593], [3.541, 6.37, 6.801], [8.438, 3.956, 7.133], [7.862, 10.378, 9.545], [2.795, 9.296, 5.479], [7.068, 2.811, 11.455], [5.598, 9.187, 6.059], [9.324, 9.064, 11.354], [0.24, 7.899, 5.612], [0.424, 9.33, 11.291], [7.779, 3.146, 21.933], [9.022, 8.503, 20.352], [10.141, 5.239, 17.721], [6.49, 1.465, 20.15], [7.778, 10.147, 21.934], [3.94, 1.392, 22.43], [9.631, 4.499, 15.875], [1.275, 6.641, 23.526], [7.822, 1.394, 23.89], [10.307, 6.643, 22.132], [10.306, 3.143, 22.134], [7.866, 3.041, 19.801], [2.57, 4.892, 23.902], [1.275, 3.141, 23.526], [9.125, 3.087, 18.149], [1.078, 2.683, 17.585], [9.089, 1.42, 20.146], [7.822, 4.894, 23.889], [6.529, 3.141, 23.52], [1.959, 8.4, 15.459], [9.192, 4.892, 22.418], [5.131, 1.595, 18.704], [4.526, 3.869, 14.76], [4.821, 8.604, 18.102], [0.129, 1.392, 23.946], [1.171, 1.124, 19.73], [3.66, 10.345, 18.157], [5.383, 1.391, 23.951], [8.654, 0.083, 17.648], [0.766, 10.449, 17.171], [1.275, 10.141, 23.526], [0.128, 4.893, 23.948], [2.529, 6.645, 21.944], [1.514, 8.448, 18.97], [10.256, 1.369, 18.316], [3.664, 6.86, 18.123], [2.48, 10.135, 19.858], [10.305, 10.141, 22.135], [4.77, 4.727, 13.036], [3.76, 1.335, 20.27], [5.053, 10.142, 22.138], [6.529, 6.641, 23.519], [2.57, 1.395, 23.903], [5.382, 8.391, 23.951], [2.558, 6.54, 19.808], [9.192, 1.392, 22.418], [3.081, 5.341, 15.044], [2.527, 3.146, 21.943], [7.78, 6.646, 21.933], [7.633, 3.838, 16.619], [2.555, 2.96, 14.873], [2.57, 8.394, 23.9], [3.942, 8.391, 22.429], [1.164, 6.367, 16.772], [6.508, 0.924, 13.889], [5.382, 4.892, 23.951], [7.821, 8.393, 23.888], [5.044, 1.948, 14.782], [0.591, 8.398, 17.234], [3.105, 6.903, 16.141], [0.128, 8.39, 23.948], [5.053, 3.142, 22.138], [8.039, 5.376, 17.828], [6.529, 10.14, 23.52], [9.193, 8.392, 22.418], [8.828, 4.8, 20.305], [3.749, 8.436, 20.239], [6.482, 3.13, 18.249], [5.054, 6.641, 22.137], [3.94, 4.891, 22.43], [2.527, 10.148, 21.944], [3.622, 4.946, 20.289], [0.551, 2.878, 10.706], [7.67, 10.08, 19.74], [4.744, 8.116, 16.194], [6.482, 8.266, 19.053], [2.319, 3.216, 19.558], [2.76, 9.145, 13.342], [0.659, 2.616, 13.351], [8.019, 6.772, 19.604], [2.507, 1.339, 16.542], [6.134, 0.121, 17.628], [7.177, 10.006, 15.241], [2.321, 0.529, 14.447], [1.135, 5.209, 19.237], [7.527, 0.119, 12.328], [6.1, 4.625, 15.667], [9.624, 7.273, 17.925], [0.791, 4.548, 14.351], [6.758, 7.118, 13.874]]}, "structure_after_r2SCAN": {"cell_angstrom": [10.5, 10.5, 29.0], "elements": "O O O O O O Si O Si Si Si O O O O O Si Si Si O O O O O O Si Si Si O O O Si O O O O Si O O O O Si O O O O Si Si O O Si Si O O Si O O O O O Si Si Si Si O O O Si O O O Si O O Hf O O Hf O Hf O O O Hf O Hf O O O O Hf O Hf Hf Hf Hf O O O O O O Hf O O O Hf O Hf O O O O Hf O O Hf Hf O O O Hf O O Hf O Hf O O O Hf Hf O O O Hf Hf O O O O Hf O O Rb Eu O O Eu Eu O Eu Eu O O O O O O O Eu Rb", "tags": "101110011011010001010010011000100001011110010000100011110011111001010101211122122221221112212111211211222111121122221212211221122111221221112221111111111111111111", "positions_angstrom": [[7.973, 2.356, 10.041], [5.072, 6.774, 6.346], [6.371, 4.908, 8.947], [7.442, 4.435, 11.206], [1.21, 7.974, 11.762], [7.881, 7.636, 6.009], [1.552, 8.604, 6.352], [6.614, 8.768, 10.914], [4.842, 5.479, 9.323], [4.148, 9.952, 6.184], [7.874, 9.79, 11.061], [5.038, 7.03, 9.789], [2.979, 3.093, 6.253], [3.984, 2.962, 17.602], [3.766, 5.393, 8.076], [9.77, 1.144, 8.441], [4.413, 2.364, 6.485], [4.342, 1.36, 11.527], [8.202, 1.289, 8.845], [4.094, 4.953, 10.635], [1.189, 4.68, 7.835], [5.832, 3.13, 6.177], [1.209, 10.398, 12.167], [2.469, 7.542, 7.216], [9.342, 5.638, 5.288], [0.976, 6.347, 11.649], [2.139, 2.057, 13.473], [9.357, 4.074, 5.735], [6.7, 7.83, 8.201], [0.802, 9.751, 7.215], [1.02, 6.184, 10.002], [0.252, 5.694, 8.696], [4.373, 0.968, 5.637], [9.897, 6.681, 7.696], [2.63, 5.498, 5.753], [7.784, 6.722, 10.171], [3.447, 0.871, 8.638], [7.302, 2.643, 12.947], [0.672, 9.76, 9.71], [5.553, 2.33, 11.035], [10.323, 5.784, 12.571], [7.42, 2.819, 6.457], [1.883, 1.278, 8.455], [4.096, 7.243, 12.554], [0.444, 3.66, 5.647], [4.423, 2.023, 8.073], [1.805, 4.212, 6.378], [0.62, 0.262, 8.454], [3.78, 0.601, 10.189], [3.784, 10.035, 7.777], [9.432, 7.019, 6.156], [6.34, 7.835, 6.623], [3.077, 2.2, 12.12], [9.402, 4.878, 9.364], [6.518, 7.649, 9.778], [2.251, 5.498, 12.272], [8.34, 2.939, 5.049], [7.462, 1.465, 7.39], [7.726, 2.016, 15.717], [4.826, 0.287, 12.653], [3.906, 5.699, 12.123], [7.834, 5.153, 9.814], [7.633, 0.549, 16.419], [3.541, 6.37, 6.801], [8.438, 3.956, 7.133], [7.855, 10.374, 9.526], [2.795, 9.296, 5.479], [7.056, 2.874, 11.38], [5.598, 9.187, 6.059], [9.324, 9.094, 11.366], [0.24, 7.899, 5.612], [0.424, 9.365, 11.268], [8.02, 3.396, 21.712], [9.251, 8.729, 20.143], [10.303, 5.457, 17.581], [6.697, 1.743, 19.962], [8.019, 10.397, 21.713], [4.181, 1.642, 22.209], [9.754, 4.684, 15.747], [1.516, 6.891, 23.304], [8.063, 1.644, 23.669], [10.548, 6.893, 21.91], [10.547, 3.393, 21.912], [8.103, 3.266, 19.596], [2.811, 5.142, 23.68], [1.516, 3.391, 23.305], [9.332, 3.282, 17.931], [1.285, 2.883, 17.331], [9.331, 1.668, 19.929], [8.063, 5.143, 23.668], [6.77, 3.39, 23.299], [2.087, 8.561, 15.289], [9.433, 5.142, 22.197], [5.362, 1.851, 18.502], [4.683, 3.945, 14.765], [4.974, 8.821, 17.872], [0.37, 1.641, 23.725], [1.402, 1.311, 19.464], [3.886, 10.571, 17.966], [5.624, 1.64, 23.73], [8.888, 0.291, 17.421], [0.949, 10.618, 16.976], [1.516, 10.39, 23.305], [0.369, 5.142, 23.726], [2.77, 6.895, 21.723], [1.759, 8.662, 18.736], [10.481, 1.582, 18.084], [3.86, 7.065, 17.921], [2.718, 10.368, 19.664], [10.546, 10.391, 21.914], [4.819, 4.672, 12.979], [3.982, 1.566, 20.048], [5.294, 10.391, 21.917], [6.77, 6.89, 23.298], [2.811, 1.645, 23.682], [5.623, 8.64, 23.73], [2.776, 6.792, 19.628], [9.434, 1.642, 22.197], [3.336, 5.44, 15.041], [2.768, 3.396, 21.722], [8.021, 6.895, 21.712], [7.855, 4.016, 16.432], [2.698, 3.11, 14.642], [2.811, 8.644, 23.679], [4.183, 8.641, 22.208], [1.292, 6.522, 16.525], [6.544, 1.029, 13.847], [5.623, 5.141, 23.73], [8.062, 8.643, 23.667], [5.086, 1.971, 14.86], [0.767, 8.599, 17.043], [3.252, 7.07, 16.002], [0.369, 8.64, 23.727], [5.294, 3.391, 21.917], [8.212, 5.565, 17.626], [6.77, 10.39, 23.299], [9.434, 8.641, 22.197], [9.124, 5.004, 20.065], [3.971, 8.672, 20.016], [6.715, 3.346, 18.055], [5.295, 6.89, 21.916], [4.181, 5.141, 22.209], [2.768, 10.397, 21.723], [3.875, 5.225, 20.075], [0.522, 2.894, 10.66], [7.855, 10.309, 19.516], [4.83, 8.356, 15.955], [6.638, 8.488, 18.771], [2.536, 3.466, 19.33], [2.883, 9.247, 13.215], [0.702, 2.734, 13.257], [8.161, 6.983, 19.399], [2.771, 1.45, 16.336], [6.351, 0.361, 17.467], [7.326, 10.133, 15.116], [2.407, 0.67, 14.256], [1.365, 5.488, 19.018], [7.552, 0.247, 12.256], [6.33, 4.756, 15.452], [9.825, 7.471, 17.759], [0.945, 4.698, 14.313], [6.875, 7.192, 13.838]]}, "run_times": ["melt and quench of 2 cells with the learned potential PET-MAD, 64 runs (162 atoms): 2,958 to 5,435 s each on 4 vCPUs (AMD EPYC, Intel Xeon).", "r²SCAN relaxation in VASP, 127 runs (162 atoms): 1,085 to 6,194 s each on 16 vCPUs (AMD EPYC, Intel Xeon).", "HSE06 single point in VASP, 4 runs (162 atoms): 1,265 to 1,934 s each on 16 vCPUs (AMD EPYC, Intel Xeon)."]}